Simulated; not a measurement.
{"formula": "BP", "space_group": "P6_3mc", "property": "surface energy and band edges", "of": {"face": "(1 1 -2 0)", "termination": "BP, with BP at 1.60 Å beneath it as cut"}, "method": {"name": "r²SCAN on a slab, with HSE06 for the band edges that are marked so", "program": "dft", "known_error": "In our tests on ten faces, ionisation energies were on average 0.4 eV off in HSE06 and 0.8 in r²SCAN, and up to 1.1 and 1.7 too low (MgO), and seven faces' affinities 0.3 and 0.4 eV off on average, and up to 0.9 and 1.2; the surface energy is untested."}, "notes": ["The band edges are the crystal's own, and leave out the face's states in the gap.", "The cut breaks 13.7 B–P (1.96 Å) bonds per nm², for the two new faces together.", "The slab is bare and stoichiometric. A learned potential (PET-OMat) chose its cut and starting positions, from which r²SCAN relaxed it, with its middle held. A reconstruction may have been missed.", "The remaining notes are on the crystal's structure and ground state.", "A real form can lie above another if it is made at high pressure or temperature. DFT can also misrank two forms, as r²SCAN puts rutile above anatase, and hcp Co above bcc.", "The gap in r²SCAN is typically 20 to 30% too narrow, by our tests."], "values": {"surface_energy_J_per_m2": 1.73, "ionisation_energy_eV": 4.98, "electron_affinity_eV": 3.78, "ionisation_energy_hse06_eV": 5.28, "electron_affinity_hse06_eV": 3.57, "gap_at_face_eV": 0.62, "empty_surface_states_below_conduction_bottom_eV": 0.57, "tensile_surface_stress_averaged_over_directions_N_per_m": -0.9, "outer_atoms_move_out_from_slab_middle_A": {"B": -0.32, "P": 0.05}}, "structure": {"cell": {"a": 3.191, "c": 5.295}, "sites": [["B", "2b", "1/3", "2/3", 0], ["P", "2b", "1/3", "2/3", 0.3742]], "relaxed_in": "r²SCAN", "starting_structure": "a calculated one from the Materials Project", "slab": {"atoms": 44, "thickness_A": 17.6, "surface_cell": {"a": 5.3, "b": 5.53, "gamma": 90.0}}}, "ground_state": {"method": "r²SCAN", "program": "dft", "energy_above_hull_meV_per_atom": 14, "magnetic_order": "none"}, "notes_on_the_results": {"notes": ["The remaining notes are on the crystal's structure and ground state.", "The crystal lies 14 meV per atom above another structure of this formula, a measured one (COD 9008835) in space group F-43m."]}, "run_times": {"this_property": ["The learned potential PET-OMat, first guess at the structure, which DFT may not use (4 atoms): 10 s on 4 vCPUs (Intel Xeon).", "The learned potential PET-OMat, screening and relaxations of candidate slabs, 4 runs (at most 128 atoms): from 20 s (1 face) to 2.8 min (12 faces) on 16 vCPUs (AMD EPYC), summing to 4.7 min.", "r²SCAN relaxation in a fixed cell, 2 runs (cell with vacuum): 22 s (28 atoms, 12 k-points, 5 steps) and 37 s (24 atoms, 24 k-points, 7 steps) on 4 vCPUs (Intel Xeon Platinum 8488C).", "r²SCAN relaxation in a fixed cell, 2 runs (cell with vacuum): 12 s (44 atoms, 12 k-points, 3 steps) and 17 s (32 atoms, 35 k-points, 4 steps) on 16 vCPUs.", "r²SCAN single point, 12 runs: from 5 s (4 atoms, 245 k-points) to 43 s (44 atoms, 16 k-points, cell with vacuum) on 4 vCPUs, summing to 3.3 min.", "r²SCAN single point, 4 runs: from 17 s (32 atoms, 54 k-points, cell with vacuum) to 74 s (80 atoms, 72 k-points, cell with vacuum) on 16 vCPUs (AMD EPYC), summing to 2.1 min.", "r²SCAN single point with band energies, 2 runs (cell with vacuum): 29 s (32 atoms, 54 k-points, bands at 37 k-points) and 37 s (44 atoms, 16 k-points, bands at 28 k-points) on 16 vCPUs (AMD EPYC).", "r²SCAN single point with band energies, 2 runs (4 atoms, bands at 1 k-point): 4 s (405 k-points) and 4 s (196 k-points) on 4 vCPUs (AMD EPYC).", "HSE06 single point with band energies (4 atoms, 405 k-points, bands at 1 k-point): 7 s on 16 vCPUs (Intel Xeon).", "HSE06 single point, 2 runs (cell with vacuum): 55 s (28 atoms, 9 k-points) and 1.7 min (24 atoms, 24 k-points) on 16 vCPUs.", "Together these used 3.3 vCPU-hours.", "These runs were for 4 cuts of its faces together."]}}